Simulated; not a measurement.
{"formula": "TaNi2Ir", "space_group": "Cmcm", "property": "Mössbauer parameters", "of": {"nucleus": "193Ir"}, "method": {"name": "r²SCAN", "program": "dft", "known_error": "These runs use's own PAW data, which differ from the ground state's."}, "notes": ["Spin–orbit coupling is left out, which can move the gradients at and beside Ta and Ir. In our tests it moved some heavy elements' by next to nothing, and Bi's in Bi₂Se₃ by over half.", "Where the asymmetry is near 1, the signs and Vzz's axis say little."], "values": {"sites": {"Ir": {"isomer_shift_mm_per_s": 1.19, "quadrupole_splitting_mm_per_s": 2.2, "Vzz_1e21_V_per_m2": 12.8, "asymmetry": 0.85, "Vzz_axis": "along a (towards a neighbouring Ta)"}}}, "structure": {"cell": {"a": 5.304, "b": 9.164, "c": 4.283}, "sites": [["Ta", "4c", 0, 0.1675, 0.25], ["Ni", "8g", 0.2496, 0.4219, 0.25], ["Ir", "4c", 0, 0.6612, 0.25]], "relaxed_in": "r²SCAN", "starting_structure": "a calculated one from the Open Quantum Materials Database"}, "ground_state": {"method": "r²SCAN", "program": "dft", "energy_above_hull_meV_per_atom": 0, "magnetic_order": "none"}, "notes_on_the_results": {"notes": ["The parameters are for atoms at rest. Velocities are for the γ ray of 73 keV. The splitting has the sign of eQVzz, for the ground level's tabulated quadrupole moment Q of +751 mb (Stone, IAEA, INDC(NDS)-0833, 2021).", "By Löwdin's projections in the DFT code, Ir's d orbitals hold 8.04 electrons, and dxy + dx²−y² − (dxz + dyz)/2 − dz² is +0.01, with z along the axis of Vzz. These counts move charge from anions to cations, so they compare only between sites with like neighbours, and to about 0.03 electron. A positive imbalance makes Vzz more positive, but uneven p orbitals, which aren't counted, often outweigh it.", "The isomer shift is against Ir metal, from the density at the nucleus by a straight line that is fitted to the measured shifts of 7 sites. So few sites make the known error itself unsure, and five of them are complex ions, which we calculated in salts of our own choice."]}, "run_times": {"this_property": ["r²SCAN single point with electric field gradients (8 atoms, 4,096 k-points): 4.3 min on 4 vCPUs (Intel Xeon).", "r²SCAN single point with electric field gradients on a coarser k-mesh as a check (8 atoms, 1,872 k-points): 80 s on 4 vCPUs (Intel Xeon).", "r²SCAN single point (8 atoms, 864 k-points): 38 s on 4 vCPUs (AMD EPYC).", "Together these used 25 vCPU-minutes."]}}